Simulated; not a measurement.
{"formula": "UCo2Ge2", "space_group": "I4/mmm", "property": "electric field gradients and quadrupole couplings", "method": {"name": "r²SCAN", "program": "dft", "known_error": "In our tests on 74 crystals, none a known magnet or with a U, 83 quadrupole couplings lay typically 10% from the measured ones, but small ones can be far off, and in four salts with nearly degenerate d orbitals Fe's Mössbauer splittings were mostly 1.6 to 3 times too large."}, "notes": ["The gradients are for atoms at rest. Vzz is the tensor's principal value of largest size. A coupling is the size of eQVzz/h, for the isotope's tabulated quadrupole moment Q (Stone, IAEA, INDC(NDS)-0833, 2021).", "Spin–orbit coupling is left out, which can move the gradients at and beside U. In our tests it moved some heavy elements' by next to nothing, and Bi's in Bi₂Se₃ by over half.", "The gradients are those of the magnetic state, whose order, uneven filling of the orbitals or slight distortion can give a site a gradient or an asymmetry that the structure's symmetry forbids. Where it makes a site's atoms differ, the largest is given. An NQR line leaves out the hyperfine field of that order, which would split it.", "The remaining notes are on the crystal's structure and ground state.", "A partly filled 5f shell has several states in r²SCAN, and a calculation can end in one that is up to 0.1 eV per atom above the lowest, with another gap and another ranking of the magnetic orders. In our tests, r²SCAN's volumes for metals with moments on uranium ran from 4% too small to 7% too large.", "DFT can miss strong correlation in the 5f bands of uranium, so the real states at the Fermi level may be quite different.", "r²SCAN can give a metal moments that are too large, or that the real one lacks, and can choose the wrong order."], "caution": "Some of these results are doubtful; see the notes after them.", "values": {"sites": {"U": {"Vzz_1e21_V_per_m2": null}, "Co": {"Vzz_1e21_V_per_m2": -1.45, "asymmetry": 0.0, "Vzz_axis": "along c", "isotope": "59Co", "quadrupole_coupling_size_MHz": 14.8, "highest_NQR_line_MHz": 3.17}, "Ge": {"Vzz_1e21_V_per_m2": 8.33, "asymmetry": 0.0, "isotope": "73Ge", "quadrupole_coupling_size_MHz": 39.5, "highest_NQR_line_MHz": 6.58}}}, "structure": {"cell": {"a": 4.116, "c": 9.454}, "sites": [["U", "2a", 0, 0, 0], ["Co", "4d", 0, 0.5, 0.25], ["Ge", "4e", 0, 0, 0.3677]], "relaxed_in": "r²SCAN", "starting_structure": "a measured one from the Crystallography Open Database"}, "ground_state": {"method": "r²SCAN", "program": "dft", "energy_above_hull_meV_per_atom": 0, "magnetic_order": "ferrimagnetic"}, "notes_on_the_results": {"notes": ["In 10²¹ V/m², Vzz comes out as −10.3 (asymmetry 0.00) at U. That isn't given as a value, since the f shell may be partly filled, and this calculation can't be relied on for which of its orbitals are filled.", "By Löwdin's projections, Co's d orbitals hold 7.88 electrons, and dxy + dx²−y² − (dxz + dyz)/2 − dz² is −0.05, with z along the axis of Vzz. These counts move charge from anions to cations, so they compare only between sites with like neighbours, and to about 0.03 electron. A positive imbalance makes Vzz more positive, but uneven p orbitals, which aren't counted, often outweigh it.", "At Ge, a coarser mesh of k-points may change the gradient by up to a quarter, or by 0.04 × 10²¹ V/m² where it is small.", "The remaining notes are on the crystal's structure and ground state.", "The ground state's moments on uranium are the spins alone, without the orbital moments that spin–orbit coupling brings. The real moments on uranium, and their order, may be quite different, and in many such metals they vanish."]}, "run_times": {"this_property": ["r²SCAN single point with electric field gradients (5 atoms, 4,800 k-points, spin-polarised): 42 s on 16 vCPUs (AMD EPYC).", "r²SCAN single point with electric field gradients (5 atoms, 2,304 k-points, spin-polarised): 66 s on 4 vCPUs (AMD EPYC).", "r²SCAN single point (5 atoms, 1,152 k-points, spin-polarised): 41 s on 4 vCPUs (AMD EPYC).", "Together these used 18 vCPU-minutes."]}}